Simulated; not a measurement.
{"formula": "Ca7Pt2Au2", "space_group": "Imm2", "property": "orbital make-up of the electronic states", "method": {"name": "r²SCAN, with Löwdin's projections of the states", "program": "our DFT code", "known_error": "In our tests on 61 crystals, our DFT code and VASP agreed within 0.05 eV on a centre and 1 point on a share nine times in ten, but another choice of orbitals often changes a share by 10 to 60% of itself, and typically moves a centre by 0.1 eV, or by 0.3 for an early metal's d and 0.7 for a metal's p."}, "notes": ["Our DFT code projects the states on free atoms' orbitals, made orthogonal by Löwdin's method, and our own script averages over energy, so counts and shares are approximate.", "A shell's centre is the mean energy of the middle 80% of its filled states, over all its element's atoms, and its marks are the means around their 10% and 90% points. Its count includes its share of the bonds, so a formally empty shell has one too.", "Energies are from the Fermi level, and states are counted down to −12 eV. A shell may have gaps between its marks, so its centre is a mean and needn't be a level. Weight in a distant band can pull a mark far out, and the centre too.", "Densities of states are of both spins, and are converged to about 5%, except beside narrow peaks and in dips. Those at the Fermi level are averaged over about 0.1 eV, so beside a steep edge they take in its tail.", "The empty d shell of Ca is projected on for the shares, and not for the counts.", "The d shell of Ca is wide enough to take in part of the neighbours' states, so its weight at the Fermi level can be too high.", "These states are calculated without spin–orbit coupling, which would split Au 5d and Pt 5d."], "caution": "Some of these results are doubtful; see the notes after them.", "structure": {"cell": {"a": 4.185, "b": 15.203, "c": 9.377}, "sites": [["Ca", "2a", 0, 0, 0], ["Ca", "4d", 0, 0.1183, 0.4078], ["Ca", "4d", 0, 0.3143, 0.6187], ["Ca", "4d", 0, 0.3599, 0.2415], ["Pt", "4d", 0, 0.2375, 0.9193], ["Au", "2a", 0, 0, 0.6716], ["Au", "2b", 0, 0.5, 0.7353]], "relaxed_in": "r²SCAN", "starting_structure": "a calculated one from the Alexandria database"}, "values": {"filled_shells": {"Pt 5d": {"electrons_per_atom": 9.5, "centre_eV": -3.0, "lower_mark_eV": -3.3, "upper_mark_eV": -2.7}, "Au 5d": {"electrons_per_atom": 9.9, "centre_eV": -4.91, "lower_mark_eV": -5.1, "upper_mark_eV": -4.6}}, "states_at_the_fermi_level_per_eV_per_atom": 0.42, "mean_states_per_eV_per_atom_in_ranges_from_the_fermi_level": {"−1.5 to 0 eV": 0.43, "−0.3 to 0 eV": 0.36, "0 to 0.3 eV": 0.56, "0 to 1.5 eV": 0.81}, "shares_at_the_fermi_level_percent": {"Ca 3d": 47, "Pt 5d": 3, "Au 5d": 1, "the rest": 48}, "states_at_the_fermi_level_per_eV_per_atom_of_its_element": {"Ca 3d": 0.31, "Pt 5d": 0.075, "Au 5d": 0.025}}, "ground_state": {"method": "r²SCAN", "program": "our DFT code", "energy_above_hull_meV_per_atom": 22, "magnetic_order": "none"}, "notes_on_the_results": {"notes": ["Within 1.5 eV of the Fermi level the density of states, per eV and atom and averaged over about 0.1 eV, is highest (1.11) at +1.10 eV. Within 1.5 eV of the Fermi level it is lowest (0.31) at −0.60 eV.", "The rest of the states lies in shells that aren't named, such as most elements' outer s, or in no orbital, as between the atoms. At the Fermi level it is so large that the named shells are a poor description. Most metals' empty p shells aren't projected on, so their neighbours' counts and shares take in part of that weight."]}, "run_times": {"this_property": ["Our DFT code, r²SCAN single point with density of states, 2 runs (11 atoms, 9×9×9 k-mesh, 17×17×17 k-mesh for the density of states): 2.4 to 3.5 min each on 16 vCPUs (AMD EPYC).", "Of these, the runs added for the analysis of the shells (methods run: r²SCAN) used 56 vCPU-minutes.", "Of these, the runs added for the analysis of the Fermi level (methods run: r²SCAN) used 38 vCPU-minutes.", "A calculation may also rest on runs that weren't added for it."]}}